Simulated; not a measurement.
{"material": "I4/mmm TiAl₃(001) on Fm-3m Ac(100)", "family": "joints between two conductors", "design": {"substrate": "Ac", "film": "TiAl3", "fit": 1}, "method": "One abrupt interface between two stoichiometric slabs in vacuum, at 0 K, with the film strained to the substrate. Indices are on the axes of each space group's standard setting. Each crystal was relaxed beforehand in r²SCAN+rVV10 in VASP. The learned potential PET-MAD ranked its faces and endings, and with D3 chose the arrangement, and but for magnetic metals and some other magnets set the film's thinning and inner displacements and each slab's far face, which DFT holds as they are. r²SCAN+rVV10 in our DFT code (PAW, 480 eV, dipole correction) relaxed up to 6 Å on each side of the interface, and the same atoms of each slab alone, for up to three pairs of endings. The values are those of the pair with the highest work of separation less the cost of its two cuts, which is the potential's less what the bare slabs gain in DFT.", "check_against_measurements": {"summary": "The works were compared with published values for 30 pairs. The 6 pairs of solid elements, whose values rest on estimated surface energies, were 0.27 J/m² off (root mean square), but the 24 of a metal on a carbide, nitride or boride, mostly measured as liquid drops and then raised by 28% (the median by which the solid metals' calculated surface energies exceed their liquids' measured surface tensions), were 1.3 J/m² too high on average, and their differences hardly beat predicting none (1.15 against 1.26 J/m²). The work functions of 41 faces, nearly all of elements, were 0.31 eV off, and 0.11 eV too low on average. Works between other compounds, and the distance, are unchecked. About a fifth of the library was added after this comparison: most of its magnets, ordered alloys and semimetals, every crystal of over 24 atoms, and those with Pr, Nd or a noble gas.", "properties": {"work of separation": {"bar": "missed, with an error in a change of 1.18 J/m², against a bar of 0.45 and 1.44 for predicting no change", "least_change_taken_as_resolved": "1.45 J/m²"}, "contact potential": {"bar": "missed, with an error in a change of 0.41 eV, against a bar of 0.30 and 0.82 for predicting no change", "least_change_taken_as_resolved": "0.45 eV"}}}, "warnings": ["Nothing tests whether the two crystals would react, or whether this interface could be grown. Other faces, endings or oxygen contents can give very different values."], "substrate": {"formula": "Ac", "space_group": "Fm-3m", "lattice_lengths_A": [5.657, 5.657, 5.657], "face": "(100)", "cells_in_the_ending": 1, "outer_planes_before_relaxing": "Ac, Ac at 2.8 Å", "bare_work_function_eV": 2.66}, "film": {"formula": "TiAl3", "space_group": "I4/mmm", "lattice_lengths_A": [3.816, 3.816, 8.548], "face": "(001)", "cells_in_the_ending": 1, "outer_planes_before_relaxing": "Al₂, TiAl at 2.1 Å", "note": "The lattice lengths are the unstrained crystal's, and the bare levels the strained film's.", "bare_work_function_eV": 4.38}, "fit": "1 cell of TiAl₃(001) on 1 of Ac(100), with [010] along [011], in 16.0 Å² and 17 atoms; the film is strained by +4.8% and +4.8% in the plane and −2.2% along its normal", "values": {"work_of_separation_J_per_m2": 2.17, "shortest_distance_across_A": 3.29, "contact_potential_eV": 1.72}, "standard_errors": {}, "definitions": {"work_of_separation_J_per_m2": "The energy to part the interface into two relaxed slabs, with the film still strained.", "shortest_distance_across_A": "The shortest distance between an atom of the substrate and one of the film.", "contact_potential_eV": "The film's work function less the substrate's, on the bare faces that join."}, "search": ["the learned potential PET-MAD, with D3's dispersion, relaxed 32 placings of 2 pairs of endings, and has a work of separation of 2.52 J/m² for this one", "TiAl₃ ends, before relaxing and in one cell of its face, in Al₂, TiAl at 2.1 Å"], "other_endings": ["in the same DFT with TiAl₃ ending in TiAl, Al₂ at 2.1 Å, which ranks 0.18 J/m² behind: contact potential +1.59 eV and work of separation 1.96 J/m² (its joined cell's furthest atom, of Ac, moved 0.23 Å)"], "bonding": "shortest distance across 3.29 Å (Al–Ac, the film's atom first); contacts within 1.17 times their covalent radii and 0.7 Å of both atoms' shortest: Al–Ac 25.0 per nm² at 3.29 Å", "structure": {"cell_A": [[4.0, 0.0, 0.0], [0.0, 4.0, 0.0], [0.0, 0.0, 38.4]], "symbols": "Ac Ac Ac Ac Ac Ti Al Al Al Ti Al Al Al Ti Al Al Al", "substrate_atoms": 5, "positions_from_the_learned_potential_A": [[4.0, 0.01, 7.39], [2.0, 2.01, 10.0], [0.0, 0.0, 12.68], [2.0, 1.99, 15.22], [0.0, 0.0, 18.04], [3.99, 0.02, 30.92], [1.99, 2.02, 31.01], [1.99, 0.02, 28.91], [3.99, 2.02, 28.91], [1.99, 2.02, 26.75], [3.99, 0.02, 26.81], [3.99, 2.02, 24.71], [1.99, 0.02, 24.71], [3.99, 0.01, 22.6], [1.99, 2.01, 22.68], [1.99, 0.01, 20.67], [3.99, 2.01, 20.67]], "relaxed_positions_A": [[4.0, 0.01, 7.39], [2.0, 2.01, 10.0], [0.0, 0.0, 12.68], [2.0, 2.0, 15.32], [-0.0, 0.01, 18.15], [3.99, 0.01, 31.07], [1.99, 2.01, 31.16], [1.99, 0.01, 29.06], [3.99, 2.01, 29.06], [1.99, 2.01, 26.9], [3.99, 0.01, 26.96], [3.99, 2.01, 24.83], [1.99, 0.01, 24.83], [3.99, 0.01, 22.69], [1.99, 2.01, 22.81], [1.99, 0.01, 20.76], [3.99, 2.01, 20.76]], "largest_force_eV_per_A": 0.016}, "run_times": ["structure search with the learned potential PET-MAD and D3 (17 atoms): 83 s on 16 vCPUs (AMD EPYC).", "r²SCAN+rVV10 relaxation of a slab in our DFT code, 3 runs (5 to 17 atoms): 16 to 80 s each on 16 vCPUs (AMD EPYC, Intel Xeon).", "r²SCAN+rVV10 single point of a slab in our DFT code, 3 runs (5 to 17 atoms): 24 to 49 s each on 16 vCPUs (AMD EPYC, Intel Xeon).", "r²SCAN+rVV10 relaxation of a slab in our DFT code, 2 runs (12 atoms): 12 to 16 s each on 16 vCPUs (AMD EPYC).", "r²SCAN+rVV10 single point of a slab in our DFT code, 2 runs (12 atoms): 6 s each on 16 vCPUs (AMD EPYC)."]}